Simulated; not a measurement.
{"formula": "Mn2AsP", "space_group": "Pmma", "property": "Bader charges", "method": {"name": "r²SCAN, with Bader's analysis of the density", "program": "our DFT code", "known_error": "In our tests on over 100 crystals, our DFT code's and VASP's mean charges of an element differed by 0.01 e in the median, and by about 0.3 e at most, in perchlorates, where our DFT code's match a calculation with all the electrons."}, "notes": ["A Bader charge is not an oxidation state: in a salt it's usually smaller, and in an alloy it also counts how the atoms share the space.", "Our own script averages the atoms' charges, and gives any maximum of the density on a bond between two like atoms of a non-metal or metalloid to those atoms.", "Electrons between the atoms, as in an electride, count as an atom's unless the density has a maximum there.", "The remaining notes are on the crystal's structure and ground state.", "r²SCAN can give a metal moments that are too large, or that the real one lacks, and can choose the wrong order.", "r²SCAN's large moments on Mn made several metals' volumes over 5% too large in our tests."], "caution": "The crystal's structure or ground state is in some doubt; see the notes after the results.", "values": {"mean_charges_e": {"Mn": 0.91, "As": -0.83, "P": -0.99}, "mean_basin_volumes_Å3": {"Mn": 10.9, "As": 21.5, "P": 21.1}}, "structure": {"cell": {"a": 5.591, "b": 3.646, "c": 6.326}, "sites": [["Mn", "2a", 0, 0, 0], ["Mn", "2d", 0, 0.5, 0.5], ["As", "2e", 0.25, 0, 0.3334], ["P", "2f", 0.25, 0.5, 0.8324]], "relaxed_in": "r²SCAN", "starting_structure": "a calculated one from the Materials Project"}, "ground_state": {"method": "r²SCAN", "program": "our DFT code", "energy_above_hull_meV_per_atom": 38, "magnetic_order": "ferromagnetic"}, "notes_on_the_results": {"notes": ["The remaining notes are on the crystal's structure and ground state.", "The crystal's relaxation moved far from the starting structure.", "The crystal's relaxation began in space group Pmc2_1 with 8 atoms in the primitive cell, and ended within 0.03 Å of the higher symmetry of space group Pmma.", "Another structure of this formula, one from OQMD in space group P-6m2, lies 20 meV per atom below the crystal."]}, "run_times": {"this_property": ["Our DFT code, r²SCAN single point with Bader charges (8 atoms, 672 k-points, spin-polarised): 28 s on 16 vCPUs (AMD EPYC)."]}}